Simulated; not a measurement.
{"formula": "InSe", "space_group": "C2/m", "property": "point defect", "of": {"defect": "As on Se's site"}, "method": {"name": "HSE06 supercell at one k-point, with the atoms held where r²SCAN+rVV10 left them after a search in PBEsol, and corrected for its size", "program": "VASP 6.6.1, with our DFT code for the band gap and the permittivities, and pydefect 0.10.1 for the correction", "known_error": "Only two deep acceptors' levels were checked, which were 0.06 and 0.13 eV deeper than measured."}, "notes": ["Charges from +3 to −1 were calculated, in a supercell of 48 atoms whose images lie 11.1 Å apart. There, at one mean-value k-point, away from Γ, VASP relaxed 15 defect structures with PBEsol, and then, with r²SCAN+rVV10, the best at each charge that the defect held. A relaxation stops, often at its first step in the second functional, once it is predicted to gain under 4 meV more in the first or 8 meV in the second, and that gain is counted. One that runs out of steps may have up to 50 meV left. The size correction (after Kumagai and Oba) uses a static permittivity of 11 to 20 by axis.", "Only the nearest neighbours are listed, so longer bonds may be left out.", "The remaining notes are on the crystal's structure and ground state.", "The gap in r²SCAN+rVV10 is typically 20 to 30% too narrow, by our tests."], "caution": "The crystal's structure or ground state is in some doubt; see the notes after the results.", "values": {"host_band_gap_eV": 1.58, "stable_charges": [1, -1], "transition_levels": [{"charges": "+1/-1", "above_valence_band_eV": 0.37, "below_conduction_band_eV": 1.21}]}, "structure": {"cell": {"a": 11.752, "b": 4.106, "c": 4.711, "beta": 110.35}, "sites": [["In", "4i", 0.1131, 0, 0.4644], ["Se", "4i", 0.3424, 0, 0.8506]], "relaxed_in": "r²SCAN+rVV10", "starting_structure": "a calculated one from the Materials Project"}, "ground_state": {"method": "r²SCAN+rVV10", "program": "our DFT code", "energy_above_hull_meV_per_atom": 14, "magnetic_order": "none"}, "notes_on_the_results": {"notes": ["VASP then ran HSE06 on five of the defect's structures and on the perfect cell, with the atoms held. Those are the states that were stable in r²SCAN or might become so, and the hybrid hasn't tested any other charge. The valence-band top is the perfect cell's highest level, moved by r²SCAN's step from its k-point to the true top, and the gap of 1.6 eV is HSE06's by our DFT code.", "As the Fermi level rises through the gap, the defect's charge goes from +1 to −1. (+1/−1) lies 0.37 eV above the valence-band top and 1.21 eV below the conduction-band bottom. It takes more than one electron at once (negative U), and there the charge 0 lies 0.27 eV higher.", "Counting from the valence-band top, the study from r²SCAN+rVV10's energies, in the same gap, has (+1/−1) at 0.24 eV.", "At a charge of −1, it has 3 In at 2.65 Å, where Se had 3 In at 2.68 Å. At a charge of +1, it has 1 Se at 2.45 Å and 2 In at 2.67 Å, where Se had 3 In at 2.68 Å (of which 1 In is now 4.00 Å away), and lies 0.7 Å off the site.", "The remaining notes are on the crystal's structure and ground state.", "The crystal lies 14 meV per atom above another structure of this formula, one from the Materials Project in space group R3m."]}, "run_times": {"this_property": ["Our DFT code, r²SCAN single point, 2 runs (4 atoms): 6 s (100 k-points) and 10 s (360 k-points) on 4 vCPUs (AMD EPYC).", "Our DFT code, r²SCAN single point with band energies, 5 runs (4 atoms): from 6 s (100 k-points, bands at 11 k-points) to 10 s (100 k-points, bands at 156 k-points) on 4 vCPUs (AMD EPYC), summing to 38 s.", "Our DFT code, HSE06 single point with band energies (4 atoms, 147 k-points, bands at 8 k-points): 80 s on 16 vCPUs (AMD EPYC).", "Our DFT code, r²SCAN DFPT Γ-point phonons, permittivity and Born charges with their ground state (4 atoms, 147 k-points, 784-point k-mesh for the density and further k-points of its own for the field's response): 34 s on 16 vCPUs (AMD EPYC).", "pydefect, finite-size charge corrections, 32 runs: 1 to 3 s each on 4 vCPUs (AMD EPYC), summing to 70 s.", "Its runs, timed or not, include those on the perfect crystal, and the semilocal search for the defect's structures."]}}